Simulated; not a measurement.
{"formula": "Gd2W4O15", "space_group": "P2_1/c", "property": "relaxed structure and formation energy", "method": {"name": "r²SCAN", "program": "our DFT code", "known_error": "On oxides and halides in our tests, it missed measured formation enthalpies by 0.07 eV per atom and volumes by 1% on average. Its competing phases and elements may have used any of our builds. Put on one zero, their energies agreed within 0.13 meV per atom in nine of ten, but about one magnetic run in fifty ended in another state."}, "notes": ["A learned potential took the relaxation's first steps, and DFT finished it. No distortion of lower symmetry was looked for, except any that an order of spins or orbitals brings, so the crystal may be unstable against one.", "The values with spin–orbit coupling rest on a further run, with no atom moved and the spins started along c. All the others leave it out. In our tests on six compounds, our DFT code and VASP differed by 0.01 eV per atom on average in the coupling's effect on the formation energy.", "The hull is built from a list of measured and predicted phases of these elements, in the same method. Most of those were relaxed by a learned potential and then loosely by DFT, which in a few left the potential's cell as it was.", "In our tests the cohesive energies of 22 transition metals missed by 0.4 eV per atom on average, and a compound carries its elements' errors in proportion.", "A label such as W1 counts that element's sites, in the structure's order.", "The formation energy is relative to ferromagnetic hcp Gd, bcc W and O₂ molecules.", "In a wide-gap oxide of Ti, V, Nb, Ta, Mo or W, the gap in r²SCAN is typically 0 to 15% below the measured edge of absorption, by our tests.", "r²SCAN can choose the wrong magnetic order, or give one to a crystal that really has none."], "caution": "Some of these results are doubtful; see the notes after them.", "structure": {"cell": {"a": 6.79, "b": 9.753, "c": 10.765, "beta": 105.64}, "sites": [["Gd", "4e", 0.2893, 0.0239, 0.7234], ["W", "4e", 0.1137, 0.0971, 0.1534], ["W", "4e", 0.4172, 0.7456, 0.9887], ["O", "2a", 0, 0, 0], ["O", "4e", 0.0567, 0.03, 0.2919], ["O", "4e", 0.1104, 0.2227, 0.6469], ["O", "4e", 0.2463, 0.6336, 0.3862], ["O", "4e", 0.2833, 0.6546, 0.0824], ["O", "4e", 0.3749, 0.0584, 0.1783], ["O", "4e", 0.3789, 0.1664, 0.9031], ["O", "4e", 0.4837, 0.1296, 0.6049]], "relaxed_in": "r²SCAN", "before_relaxation": {"source": "a calculated one from the Materials Project", "space_group": "P2_1/c", "cell": {"a": 6.918, "b": 9.883, "c": 10.878, "beta": 105.69}, "sites": [["Gd", "4e", 0.2874, 0.0238, 0.7221], ["W", "4e", 0.1155, 0.096, 0.1552], ["W", "4e", 0.4167, 0.7438, 0.9884], ["O", "2a", 0, 0, 0], ["O", "4e", 0.0564, 0.0282, 0.2945], ["O", "4e", 0.112, 0.2224, 0.6473], ["O", "4e", 0.2481, 0.6349, 0.3825], ["O", "4e", 0.2775, 0.653, 0.0807], ["O", "4e", 0.378, 0.0571, 0.1821], ["O", "4e", 0.3821, 0.1673, 0.9001], ["O", "4e", 0.4785, 0.1262, 0.6029]]}}, "values": {"formation_energy_eV_per_atom": -2.712, "energy_above_hull_meV_per_atom": 24, "cohesive_energy_eV_per_atom": 6.64, "band_gap_eV": 4.4, "gap_is_direct": false, "least_direct_gap_eV": 4.43, "density_g_per_cm3": 6.24, "volume_Å3_per_atom": 16.34, "magnetic_order": "antiferromagnetic", "kind_of_order_is_decided_in_this_method": false, "net_moment_μB_per_formula_unit": 0.0, "formation_energy_with_spin_orbit_eV_per_atom": -2.701, "band_gap_with_spin_orbit_eV": 4.33, "dimensions_of_bonding": 3, "is_polar": false, "nearest_neighbours_Å": {"W–O": 1.76, "Gd–O": 2.3}, "neighbours": {"Gd": "7 O at 2.30 to 2.41 Å", "W1": "5 O (3 at 1.76, 1 at 1.88 and 1 at 2.39 Å) [distorted WO₅ trigonal bipyramid]", "W2": "4 O (1 at 1.76, 2 at 1.77 and 1 at 1.81 Å) [WO₄ tetrahedron]", "O1": "2 W at 1.88 Å (180° apart)", "O2, O3, O5, O6, O7 and O8": "1 W at 1.76 to 1.77 Å and 1 Gd at 2.30 to 2.38 Å", "O4": "2 W at 1.81 and 2.39 Å and 1 Gd at 2.41 Å"}, "shortest_distances_of_other_pairs_Å": {"Gd–W": 3.55, "W–W": 3.76}, "lowest_mixture_of_other_formulas": [{"formula": "Gd2W3O12", "space_group": "C2/c", "share_of_atoms": 0.809, "formation_energy_eV_per_atom": -2.836, "structure_is_from": "the Materials Project"}, {"formula": "WO3", "space_group": "Pbcn", "share_of_atoms": 0.191, "formation_energy_eV_per_atom": -2.313, "structure_is_from": "the Materials Project"}], "energy_above_that_mixture_meV_per_atom": 24}, "notes_on_the_results": {"notes": ["The lowest orders that were compared lie within 1 meV per magnetic atom of each other, so in this method the crystal would order only below about 10 K, if at all, unless other pairs of spins couple more strongly.", "Through its 7 O, Gd shares an edge with 1 W, and corners with 6 W. Through its 5 O, W1 shares an edge with 1 Gd, and corners with 2 Gd and 2 W (W–O–W 132 to 180°). Through its 4 O, W2 shares corners with 4 Gd and 1 W (W–O–W 132°).", "No other structure of this formula was found to lie lower.", "The magnetic order is undecided, since the lowest states are too close to rank with confidence.", "The band gap is indirect, from the zone-boundary point k = (0.5, 0, 0) to Γ. The least direct gap lies at the zone-boundary point k = (0.5, 0, 0). Here k is in the reciprocal axes of the conventional cell."]}, "run_times": {"relaxation_and_ground_state": ["The learned potential PET-OMat, first guess at the structure, which DFT may not use (42 atoms): 14 s on 4 vCPUs (AMD EPYC).", "Our DFT code, r²SCAN single point, 2 runs (42 atoms, spin-polarised): 35 s (16 k-points) and 4.3 min (60 k-points) on 4 vCPUs.", "Our DFT code, r²SCAN single point, 16 runs (spin-polarised): from 17 s (42 atoms, 16 k-points, light settings) to 2.2 min (42 atoms, 60 k-points) on 16 vCPUs (AMD EPYC), summing to 9.4 min.", "Our DFT code, r²SCAN relaxation (42 atoms, 16 k-points, spin-polarised, 7 steps): 5 s on one H100 GPU.", "Our DFT code, r²SCAN single point with band energies, 2 runs (42 atoms, 60 k-points, spin-polarised): 2.3 min (bands at 47 k-points) and 2.6 min (bands at 10 k-points) on 16 vCPUs.", "Our DFT code, r²SCAN single point with band energies (42 atoms, 12 k-points, bands at 12 k-points, spin-polarised): 4 s on one H100 GPU.", "Our DFT code, r²SCAN+SOC single point with band energies (42 atoms, 12 k-points, bands at 12 k-points): 12 min on 16 vCPUs (AMD EPYC).", "Together these used 7.5 vCPU-hours and 9 s of an H100."]}}